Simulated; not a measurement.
{"material": "HfO2 with Li on 6.25% of the cation sites and compensating vacancies on 4.69% of the O sites, stress-free", "series": ["Fluorite oxides with 2 Li on cation sites and 3 anion vacancies, in a cell of 32 formula units, stress-free: the host changes", "HfO2 with 2 X on cation sites and 3 anion vacancies, in a cell of 32 formula units, stress-free: the element X changes"], "method": "Plane-wave PAW DFT in our DFT code, with static nuclei, in a neutral periodic cell of 32 formula units, Hf30Li2O61. Structures were searched with the learned potential PET-MAD, which also proposed the steps, and relaxed on r²SCAN+rVV10's forces at the k-point (¼, ¼, ¼). Values in r²SCAN, PBEsol and LDA are each relaxed again in that functional, on its own lattice, and HSE06's are single points on the r²SCAN+rVV10 structures. Energies, gaps and charges are taken on four k-points that include Γ, after a search for lower electronic states, which also tries spin in the main method, and in the others if the gap is narrow. A gap is between the last filled and the first empty level there, a defect's included. The smooth cutoff is centred at 570 eV, or 510 eV in HSE06. The cell's edges are free and its angles held, but for the monoclinic phase's own. The polar phase's long axis is a, its polar and spacer layers alternate along b, and its polar axis is c. Space groups are those of the pure oxides. Each phase was tested for a plateau by relaxing its atoms further, towards 0.001 eV/Å, and then its cell if they moved, and any fall of over 0.5 meV per formula unit was kept. The cations are in one fixed quasi-random arrangement. Coordinations are Hoppe's effective ones, with their weighted bond lengths. PET-MAD tried each compensating vacancy or guest anion on each site in turn, separately in each stress-free phase. With several such vacancies that reaches only a few of their arrangements, so a phase's lowest one may lie several to tens of meV per formula unit under the one that is given. The search for the tetragonal phase leans against forms in which Hf and Zr lose their eighth bond, and of two searches for a sevenfold phase, one that keeps it whole is preferred to one that half collapses. Two cells' levels are lined up by the mean electrostatic potential at their O atoms. There is no vibrational, surface or interface energy.", "known_errors": ["The checks against measurements give mean differences, for r²SCAN+rVV10 unless another method is named. Our marks were set beforehand. A value's is in brackets, and changes between compositions or stresses have to be within 50% of their size, with 80% going the right way.", "The polar phase's lattice constants, against measured ones of HfO2 with Ce, Y or Zr and of ZrO2: 0.6% off on 16 values (mark 1%). This met our marks.", "The HSE06 gap, against a film of Hf0.5Zr0.5O2: 6% too high on 1 value (mark 10%). This met our marks.", "The tetragonal phase's energy over the monoclinic's at 0 K, against the heats of that change in hot HfO2 and ZrO2: 28% too high on 2 values (mark 30%); the change is 98% off. This missed our marks.", "Whether the dopants with which one lab found a high remanent polarisation (Y, La, Sr, Ba, Nd, Sm and Er) favour polar over monoclinic HfO2, at 6.25%, more than those with a low one (Al, Ga, In, Mg, Co and Ni): 42 of 42 pairs go the right way. This met our marks. The order within either group wasn't tested.", "Which way HfO2's phases move with more Y, Sr, Ba, Mg or Ce, against experiment: 5 of 6 go the right way. This met our marks. The wrong one is Mg's.", "Other dopants weren't checked, nor the effects of vacancies or strain.", "VASP's r²SCAN+rVV10 differs by 6% on 23 energies (of 36 meV per formula unit on average).", "In undoped crystals, on 33 energies (of 47 meV per formula unit on average), the differences from the RPA are 6% for r²SCAN+rVV10, 33% for r²SCAN, 13% for PBEsol, 35% for LDA and 50% for HSE06.", "A doped cell's stress-free phases are searched twice, the second time harder. So a lower form may remain.", "Another quasi-random arrangement of the dopants changed 84 energies between phases by 24% on average, and 28 meV per formula unit at most."], "doubts": ["Some of these results are doubtful; see the notes after them."], "energy_over_the_polar_phase_meV_per_formula_unit": {"monoclinic (P2₁/c)": {"r²SCAN+rVV10": -40.4, "r²SCAN": -55.2, "PBEsol": -53.9, "LDA": -43.3, "HSE06": -62.9, "methods_agree_on_the_sign": "yes"}, "antipolar orthorhombic (Pbca)": {"r²SCAN+rVV10": -9.7, "r²SCAN": -6.6, "PBEsol": -7.7, "LDA": -8.8, "HSE06": -2.4, "methods_agree_on_the_sign": "yes"}, "tetragonal (P4₂/nmc)": {"r²SCAN+rVV10": -31.8, "r²SCAN": -28.7, "PBEsol": -32.2, "LDA": -38.9, "HSE06": -33.5, "methods_agree_on_the_sign": "yes"}}, "lowest_of_these": {"r²SCAN+rVV10": "monoclinic", "r²SCAN": "monoclinic", "PBEsol": "monoclinic", "LDA": "monoclinic", "HSE06": "monoclinic"}, "r²SCAN+rVV10_over_the_polar_phase_in_two_other_quasi_random_arrangements_searched_once_meV_per_formula_unit": [{"monoclinic": -35.9, "antipolar": -19.7, "tetragonal": -21.7, "Pbcn": 73.3}, {"monoclinic": -43.5, "antipolar": -4.9, "tetragonal": -38.3}], "changes": {"from": "HfO2, stress-free", "the monoclinic (P2₁/c) phase's energy over the polar phase's, in meV per formula unit": {"r²SCAN+rVV10": 3.8, "r²SCAN": 6.5, "PBEsol": 6.9, "LDA": 6.3, "HSE06": 6.4, "methods_agree_on_the_sign": "yes"}, "the antipolar orthorhombic (Pbca) phase's energy over the polar phase's, in meV per formula unit": {"r²SCAN+rVV10": 10.1, "r²SCAN": 9.4, "PBEsol": 9.0, "LDA": 9.8, "HSE06": 11.0, "methods_agree_on_the_sign": "yes"}, "the tetragonal (P4₂/nmc) phase's energy over the polar phase's, in meV per formula unit": {"r²SCAN+rVV10": -113.1, "r²SCAN": -111.4, "PBEsol": -107.5, "LDA": -107.2, "HSE06": -110.7, "methods_agree_on_the_sign": "yes"}, "the polar phase's gap, in eV": {"r²SCAN+rVV10": -0.51, "r²SCAN": -0.45, "PBEsol": -0.35, "LDA": -0.38, "HSE06": -0.47, "methods_agree_on_the_sign": "yes"}, "the polar phase's last filled and first empty levels, in eV": {"HSE06": [0.05, -0.43]}}, "phases": {"polar orthorhombic (Pca2₁)": {"search": "PET-MAD relaxed 387 starts, of which 244 kept this phase, and r²SCAN+rVV10 refined 3.", "r²SCAN+rVV10": {"a_b_c_A": [5.193, 5.027, 5.074], "volume_per_cation_site_A3": 33.11, "by_element": {"Li": {"coordination": 4.1, "bond_A": 2.036, "bader_charge_e": 0.91}, "Hf": {"coordination": 6.5, "bond_A": 2.12, "bader_charge_e": 2.72}, "O": {"coordination": 3.4, "bond_A": 2.118, "bader_charge_e": -1.37}}, "mean_anion_shifts_from_fluorite_A": {"tetragonal_along_a": 0.304, "polar_along_c": 0.212, "antipolar_along_c": 0.223}, "rms_shift_from_the_pure_phase_A": 0.2}, "r²SCAN": {"a_b_c_A": [5.216, 5.037, 5.087]}, "PBEsol": {"a_b_c_A": [5.192, 5.027, 5.073]}, "LDA": {"a_b_c_A": [5.14, 4.987, 5.03]}, "gap_eV": {"r²SCAN+rVV10": 4.47, "r²SCAN": 4.53, "PBEsol": 4.03, "LDA": 3.99, "HSE06": 5.67}, "lowest_sites_found": [{"what": "anion vacancy", "bonded_sites": ["Hf", "Hf", "Li"], "nearest_dopant_A": 2.2, "nearest_vacancy_A": 3.0}, {"what": "anion vacancy", "bonded_sites": ["Hf", "Hf", "Li"], "nearest_dopant_A": 2.0, "nearest_vacancy_A": 5.1}, {"what": "anion vacancy", "bonded_sites": ["Hf", "Hf", "Li"], "nearest_dopant_A": 2.0, "nearest_vacancy_A": 3.0}]}, "monoclinic (P2₁/c)": {"search": "PET-MAD relaxed 211 starts, of which 211 kept this phase, and r²SCAN+rVV10 refined 6.", "r²SCAN+rVV10": {"a_b_c_A": [5.282, 5.108, 5.139], "angles_deg": [90.0, 90.0, 99.3], "volume_per_cation_site_A3": 34.21, "by_element": {"Li": {"coordination": 4.7, "bond_A": 2.074, "bader_charge_e": 0.91}, "Hf": {"coordination": 6.5, "bond_A": 2.114, "bader_charge_e": 2.71}, "O": {"coordination": 3.4, "bond_A": 2.116, "bader_charge_e": -1.36}}}, "r²SCAN": {"a_b_c_A": [5.298, 5.123, 5.15], "angles_deg": [90.0, 90.0, 99.3]}, "PBEsol": {"a_b_c_A": [5.28, 5.108, 5.144], "angles_deg": [90.0, 90.0, 99.5]}, "LDA": {"a_b_c_A": [5.231, 5.062, 5.104], "angles_deg": [90.0, 90.0, 99.5]}, "gap_eV": {"r²SCAN+rVV10": 4.13, "r²SCAN": 4.22, "PBEsol": 3.72, "LDA": 3.64, "HSE06": 5.3}, "last_filled_and_first_empty_levels'_shifts_from_the_polar_phase_eV": {"HSE06": [0.05, -0.32]}, "lowest_sites_found": [{"what": "anion vacancy", "bonded_sites": ["Hf", "Hf", "Li"], "nearest_dopant_A": 2.1, "nearest_vacancy_A": 2.8}, {"what": "anion vacancy", "bonded_sites": ["Hf", "Hf", "Li"], "nearest_dopant_A": 2.0, "nearest_vacancy_A": 4.7}, {"what": "anion vacancy", "bonded_sites": ["Hf", "Hf", "Li"], "nearest_dopant_A": 2.0, "nearest_vacancy_A": 2.8}]}, "antipolar orthorhombic (Pbca)": {"search": "PET-MAD relaxed 243 starts, of which 225 kept this phase, and r²SCAN+rVV10 refined 8.", "r²SCAN+rVV10": {"a_b_c_A": [5.203, 4.978, 5.086], "volume_per_cation_site_A3": 32.94, "by_element": {"Li": {"coordination": 4.4, "bond_A": 2.075, "bader_charge_e": 0.91}, "Hf": {"coordination": 6.6, "bond_A": 2.121, "bader_charge_e": 2.72}, "O": {"coordination": 3.4, "bond_A": 2.119, "bader_charge_e": -1.37}}}, "r²SCAN": {"a_b_c_A": [5.214, 4.994, 5.101]}, "PBEsol": {"a_b_c_A": [5.203, 4.978, 5.085]}, "LDA": {"a_b_c_A": [5.157, 4.936, 5.039]}, "gap_eV": {"r²SCAN+rVV10": 4.43, "r²SCAN": 4.49, "PBEsol": 3.96, "LDA": 3.93, "HSE06": 5.59}, "last_filled_and_first_empty_levels'_shifts_from_the_polar_phase_eV": {"HSE06": [-0.07, -0.15]}, "lowest_sites_found": [{"what": "anion vacancy", "bonded_sites": ["Hf", "Hf", "Li"], "nearest_dopant_A": 2.1, "nearest_vacancy_A": 2.7}, {"what": "anion vacancy", "bonded_sites": ["Hf", "Hf", "Li"], "nearest_dopant_A": 2.0, "nearest_vacancy_A": 4.7}, {"what": "anion vacancy", "bonded_sites": ["Hf", "Hf", "Li"], "nearest_dopant_A": 2.0, "nearest_vacancy_A": 2.7}]}, "tetragonal (P4₂/nmc)": {"search": "PET-MAD relaxed 291 starts, of which 246 kept this phase, and r²SCAN+rVV10 refined 16.", "r²SCAN+rVV10": {"a_b_c_A": [5.097, 5.087, 5.074], "volume_per_cation_site_A3": 32.89, "by_element": {"Li": {"coordination": 4.3, "bond_A": 2.043, "bader_charge_e": 0.91}, "Hf": {"coordination": 6.7, "bond_A": 2.131, "bader_charge_e": 2.73}, "O": {"coordination": 3.5, "bond_A": 2.13, "bader_charge_e": -1.37}}, "rms_shift_from_the_pure_phase_A": 0.4, "share_of_Hf_and_Zr_with_eight_bonds_of_those_that_vacancies_allow": 0.48}, "r²SCAN": {"a_b_c_A": [5.112, 5.1, 5.088]}, "PBEsol": {"a_b_c_A": [5.095, 5.085, 5.074]}, "LDA": {"a_b_c_A": [5.05, 5.041, 5.029]}, "gap_eV": {"r²SCAN+rVV10": 4.69, "r²SCAN": 4.69, "PBEsol": 4.12, "LDA": 4.11, "HSE06": 5.86}, "last_filled_and_first_empty_levels'_shifts_from_the_polar_phase_eV": {"HSE06": [0.04, 0.23]}, "lowest_sites_found": [{"what": "anion vacancy", "bonded_sites": ["Hf", "Hf", "Hf", "Li"], "nearest_dopant_A": 2.1, "nearest_vacancy_A": 3.2}, {"what": "anion vacancy", "bonded_sites": ["Hf", "Hf", "Hf", "Li"], "nearest_dopant_A": 2.1, "nearest_vacancy_A": 5.7}, {"what": "anion vacancy", "bonded_sites": ["Hf", "Hf", "Hf", "Li"], "nearest_dopant_A": 2.1, "nearest_vacancy_A": 3.2}]}, "non-polar orthorhombic (Pbcn)": {"search": "PET-MAD relaxed 467 starts, of which 175 kept this phase, and r²SCAN+rVV10 refined 11.", "not_found": "In r²SCAN+rVV10 it relaxed to a structure nearer to the polar phase. It ended 0.21 Å rms from the pure polar phase, with 0 atoms over 0.7 Å from its sites, and 17% of the way to the tetragonal phase. That end lies at +21.1 meV per formula unit from the polar phase."}}, "r²SCAN+rVV10_structure_of_the_polar_phase": {"cell_A": [[10.386, 0.0, 0.0], [0.0, 10.053, 0.0], [0.0, 0.0, 10.149]], "fractional_positions": {"Li": "0.0156 0.0461 0.9903; 0.2198 0.5102 0.2915", "Hf": "0.0178 0.0111 0.4868; 0.9885 0.2418 0.2408; 0.9825 0.2394 0.7496; 0.0239 0.5075 0.0110; 0.0160 0.5002 0.5048; 0.9768 0.7226 0.2601; 0.0031 0.7419 0.7436; 0.2524 0.0238 0.2509; 0.2274 0.0025 0.7457; 0.2552 0.2309 0.9850; 0.2675 0.2441 0.5046; 0.2339 0.5034 0.7477; 0.2578 0.7443 0.9924; 0.2597 0.7391 0.4875; 0.5135 0.0072 0.0021; 0.5185 0.0029 0.5014; 0.5069 0.2413 0.2637; 0.4865 0.2417 0.7508; 0.5058 0.5100 0.9947; 0.5115 0.5129 0.4959; 0.4754 0.7371 0.2457; 0.4798 0.7407 0.7440; 0.7464 0.0060 0.2415; 0.7369 0.0110 0.7484; 0.7692 0.2401 0.9992; 0.7707 0.2407 0.4982; 0.7281 0.5041 0.2503; 0.7361 0.5110 0.7548; 0.7506 0.7391 0.0099; 0.7661 0.7452 0.5071", "O": "0.1410 0.1296 0.1238; 0.1245 0.1494 0.3708; 0.1323 0.1387 0.6189; 0.1219 0.1504 0.8641; 0.0833 0.4028 0.1727; 0.1829 0.4093 0.4557; 0.0645 0.4090 0.6863; 0.1872 0.4083 0.9319; 0.1080 0.6884 0.1154; 0.1072 0.6390 0.3831; 0.1373 0.6435 0.6268; 0.1149 0.6289 0.8723; 0.1648 0.8974 0.3815; 0.0773 0.8988 0.6432; 0.1448 0.8814 0.8890; 0.3901 0.1457 0.1286; 0.3764 0.1110 0.3759; 0.3882 0.1049 0.6260; 0.3622 0.0958 0.8778; 0.4287 0.3449 0.4217; 0.3176 0.3336 0.6849; 0.4277 0.3389 0.9293; 0.3809 0.6208 0.1117; 0.3656 0.6124 0.3724; 0.3809 0.6044 0.6201; 0.3629 0.6082 0.8672; 0.3195 0.8692 0.1478; 0.4194 0.8538 0.4101; 0.3228 0.8450 0.6596; 0.4271 0.8475 0.9130; 0.6395 0.1406 0.1274; 0.6267 0.1367 0.3777; 0.6356 0.1458 0.6260; 0.6118 0.1411 0.8787; 0.5513 0.4113 0.1756; 0.6735 0.3999 0.4203; 0.5675 0.4115 0.6802; 0.6823 0.4134 0.9300; 0.6283 0.6400 0.1270; 0.6122 0.6458 0.3741; 0.6353 0.6416 0.6257; 0.6110 0.6460 0.8753; 0.5772 0.9011 0.1698; 0.6821 0.9045 0.4227; 0.5757 0.9024 0.6704; 0.6890 0.9098 0.9276; 0.8872 0.1107 0.1209; 0.8718 0.1043 0.3694; 0.8855 0.1052 0.6184; 0.8610 0.1159 0.8662; 0.8146 0.3396 0.1797; 0.9324 0.3392 0.4217; 0.8172 0.3465 0.6709; 0.9288 0.3535 0.9239; 0.8740 0.5940 0.1320; 0.8579 0.6025 0.3804; 0.8887 0.6085 0.6317; 0.8691 0.6467 0.8824; 0.8442 0.8477 0.1587; 0.9238 0.8437 0.4198; 0.8300 0.8457 0.6853"}}, "notes_on_the_results": {"doubts": ["The cell that is listed as tetragonal is so only on average. It has distorted with the cell's own period, and only 48% of the Hf and Zr that could have eight bonds keep them. An undistorted tetragonal phase would lie higher."]}, "run_times": ["one phase's search with PET-MAD, and its r²SCAN+rVV10 relaxations in our DFT code, 20 runs (93 atoms): 1,199 to 14,636 s each on 4 vCPUs (AMD EPYC).", "tighter r²SCAN+rVV10 relaxations of the phases in our DFT code, 13 runs (93 atoms): 62 to 119 s each on 8 vCPUs (AMD EPYC 9755).", "r²SCAN+rVV10 single points in our DFT code, with a search for lower electronic states and Bader charges (93 atoms): 1,936 s on 8 vCPUs (AMD EPYC 9755).", "the phases, bands and saddle relaxed again in r²SCAN, in our DFT code, with steps from PET-MAD (93 atoms): 2,520 s on 8 vCPUs (AMD EPYC 9755).", "tighter r²SCAN relaxations of the phases in our DFT code (93 atoms): 280 s on 8 vCPUs (AMD EPYC 9755).", "r²SCAN single points in our DFT code, with a search for lower electronic states (93 atoms): 917 s on 8 vCPUs (AMD EPYC 9755).", "the phases, bands and saddle relaxed again in PBEsol, in our DFT code, with steps from PET-MAD (93 atoms): 1,108 s on 8 vCPUs (AMD EPYC 9755).", "tighter PBEsol relaxations of the phases in our DFT code (93 atoms): 204 s on 8 vCPUs (AMD EPYC 9755).", "PBEsol single points in our DFT code, with a search for lower electronic states (93 atoms): 161 s on 8 vCPUs (AMD EPYC 9755).", "the phases, bands and saddle relaxed again in LDA, in our DFT code, with steps from PET-MAD (93 atoms): 1,413 s on 8 vCPUs (AMD EPYC 9755).", "tighter LDA relaxations of the phases in our DFT code (93 atoms): 189 s on 8 vCPUs (AMD EPYC 9755).", "LDA single points in our DFT code, with a search for lower electronic states (93 atoms): 177 s on 8 vCPUs (AMD EPYC 9755).", "HSE06 single points in our DFT code, with a search for lower electronic states (93 atoms): 60 s on one H100.", "r²SCAN+rVV10 single points in our DFT code, with a search for lower electronic states, 2 runs (93 atoms): 226 to 384 s each on 8 vCPUs (AMD EPYC 9755)."]}